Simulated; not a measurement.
{"material": "amorphous Sr₀.₇Al₀.₃O₀.₈₄N₀.₂₁ on 4H-SiC", "family": "amorphous insulators on GaN and silicon carbide", "design": {"channel": "4H-SiC", "host": "Sr", "guest": "Al", "share": 0.3, "nitrogen": 0.2}, "what": "one periodic stack of amorphous Sr₀.₇Al₀.₃O₀.₈₄N₀.₂₁ and 4H-SiC(0001), with two interfaces", "formula": "Al15Sr35C120H24N13O50Si120", "method": "Quenched from the melt with the learned potential PET-MAD, and partly relaxed in r²SCAN with the channel's inner planes held. The barriers use this stack's line-up, HSE06 edges for the channel, and dielectric-dependent PBE0 edges for the vibrating glass. The channel is two mirrored halves, whose backs are capped with hydrogen and face each other across a gap.", "check_against_measurements": {"summary": "Barriers for holes were compared with 18 photoemission values from three groups, mostly of simple oxides on GaN. A change of insulator within one group's values was 0.63 eV off, against 1.03 eV for predicting no change, but among the metal oxides alone it was hardly better than predicting no change. Barriers for electrons failed the same check (1.6 eV off, no better than no change), and oxynitrides, the interface's own dipole and the other properties are unchecked.", "properties": {"barrier for holes": {"bar": "missed, with an error in a change of 0.63 eV, where 0.5 was allowed and predicting no change gives 1.03", "least_change_taken_as_resolved": "0.65 eV"}}, "failed": {"barrier for electrons": "an error in a change of 1.63 eV, against a bar of 0.50 and 1.60 for predicting no change"}}, "known_limit": "Against 12 measured cases on GaN and SiC, ten of this method's conduction edges were within about 0.8 eV, as often high as low. MgO's was about 3 eV too low, and that of an oxide of Al and Ti 1.5 eV too high. So a change in the barrier for electrons between insulators was no better than predicting none.", "caveats": ["By our own rule, a cell is partly crystallised if its cations' strongest Bragg peak is over half a perfect crystal's. Glassy ones have 0.15 to 0.4 of it, and some lie between.", "The hybrid's gaps of these glasses can miss those of real films by about 2 eV either way. Silica's is 9.9 eV against a measured 8.9 (Afanas'ev and Stesmans, 2000), and MgO's barriers on GaN are 2.3 eV for holes and 0.1 for electrons, against a measured 1.2 and 2.8 (Supardan and colleagues, 2019)."], "quench_ps": 13.8, "partly_crystallised": false, "strongest_bragg_peak_of_the_cations": 0.264, "barriers_ev": {"electrons": -1.238, "holes": 1.211}, "r2scan_gap_at_one_k_point_ev": 1.005, "largest_force_left_ev_angstrom": 0.097, "structure_from_learned_potential": {"lattice_angstrom": [[9.228, 5.328, 0.0], [-9.228, 5.328, 0.0], [0.0, 0.0, 50.928]], "sites_fractional": [["Si", 0.9764, 0.4782, 0.5353], ["Si", 0.1591, 0.8303, 0.5398], ["Si", 0.0042, 0.0135, 0.5399], ["Si", 0.1628, 0.3413, 0.5388], ["Si", 0.3373, 0.6719, 0.5398], ["Si", 0.339, 0.1686, 0.5404], ["Si", 0.5003, 0.5026, 0.5409], ["Si", 0.6702, 0.8384, 0.5423], ["Si", 0.5023, 0.0048, 0.54], ["Si", 0.6891, 0.335, 0.5348], ["Si", 0.8284, 0.6609, 0.5379], ["Si", 0.8315, 0.189, 0.5342], ["C", 0.1588, 0.6591, 0.5286], ["C", 0.3298, 0.9975, 0.5272], ["C", 0.1732, 0.1754, 0.5271], ["C", 0.3348, 0.5034, 0.5271], ["C", 0.5018, 0.8363, 0.5269], ["C", 0.51, 0.3366, 0.5283], ["C", 0.6657, 0.6699, 0.5272], ["C", 0.834, 0.0112, 0.5281], ["C", 0.659, 0.1622, 0.5225], ["C", 0.8341, 0.5066, 0.5219], ["C", 0.9959, 0.8373, 0.5273], ["C", 0.004, 0.3348, 0.522], ["Si", 0.1653, 0.6652, 0.4896], ["Si", 0.3325, 0.9994, 0.4897], ["Si", 0.1679, 0.1681, 0.4895], ["Si", 0.3341, 0.501, 0.4895], ["Si", 0.5007, 0.8337, 0.4897], ["Si", 0.5019, 0.334, 0.4896], ["Si", 0.6658, 0.6674, 0.4897], ["Si", 0.8329, 0.0016, 0.4896], ["Si", 0.6644, 0.1648, 0.4869], ["Si", 0.8334, 0.5015, 0.4866], ["Si", 0.9994, 0.8346, 0.4895], ["Si", 0.0013, 0.3335, 0.4866], ["C", 0.1667, 0.5, 0.4764], ["C", 0.3333, 0.8333, 0.4764], ["C", 0.1667, 1.0, 0.4764], ["C", 0.3333, 0.3333, 0.4764], ["C", 0.5, 0.6667, 0.4764], ["C", 0.5, 0.1667, 0.4764], ["C", 0.6667, 0.5, 0.4764], ["C", 0.8333, 0.8333, 0.4764], ["C", 0.6667, 1.0, 0.4764], ["C", 0.8333, 0.3333, 0.4764], ["C", 0.0, 0.6667, 0.4764], ["C", 0.0, 0.1667, 0.4764], ["Si", 0.1667, 0.5, 0.4392], ["Si", 0.3333, 0.8333, 0.4392], ["Si", 0.1667, 1.0, 0.4392], ["Si", 0.3333, 0.3333, 0.4392], ["Si", 0.5, 0.6667, 0.4392], ["Si", 0.5, 0.1667, 0.4392], ["Si", 0.6667, 0.5, 0.4392], ["Si", 0.8333, 0.8333, 0.4392], ["Si", 0.6667, 1.0, 0.4392], ["Si", 0.8333, 0.3333, 0.4392], ["Si", 0.0, 0.6667, 0.4392], ["Si", 0.0, 0.1667, 0.4392], ["C", 0.1667, 0.6667, 0.4268], ["C", 0.3333, 0.0, 0.4268], ["C", 0.1667, 0.1667, 0.4268], ["C", 0.3333, 0.5, 0.4268], ["C", 0.5, 0.8333, 0.4268], ["C", 0.5, 0.3333, 0.4268], ["C", 0.6667, 0.6667, 0.4268], ["C", 0.8333, 0.0, 0.4268], ["C", 0.6667, 0.1667, 0.4268], ["C", 0.8333, 0.5, 0.4268], ["C", 0.0, 0.8333, 0.4268], ["C", 0.0, 0.3333, 0.4268], ["Si", 0.1667, 0.6667, 0.3898], ["Si", 0.3333, 0.0, 0.3898], ["Si", 0.1667, 0.1667, 0.3898], ["Si", 0.3333, 0.5, 0.3898], ["Si", 0.5, 0.8333, 0.3898], ["Si", 0.5, 0.3333, 0.3898], ["Si", 0.6667, 0.6667, 0.3898], ["Si", 0.8333, 0.0, 0.3898], ["Si", 0.6667, 0.1667, 0.3898], ["Si", 0.8333, 0.5, 0.3898], ["Si", 0.0, 0.8333, 0.3898], ["Si", 0.0, 0.3333, 0.3898], ["C", 1.0, 0.5, 0.3775], ["C", 0.1667, 0.8333, 0.3775], ["C", 0.0, 0.0, 0.3775], ["C", 0.1667, 0.3333, 0.3775], ["C", 0.3333, 0.6667, 0.3775], ["C", 0.3333, 0.1667, 0.3775], ["C", 0.5, 0.5, 0.3775], ["C", 0.6667, 0.8333, 0.3775], ["C", 0.5, 1.0, 0.3775], ["C", 0.6667, 0.3333, 0.3775], ["C", 0.8333, 0.6667, 0.3775], ["C", 0.8333, 0.1667, 0.3775], ["Si", 1.0, 0.5, 0.3403], ["Si", 0.1667, 0.8333, 0.3403], ["Si", 0.0, 0.0, 0.3403], ["Si", 0.1667, 0.3333, 0.3403], ["Si", 0.3333, 0.6667, 0.3403], ["Si", 0.3333, 0.1667, 0.3403], ["Si", 0.5, 0.5, 0.3403], ["Si", 0.6667, 0.8333, 0.3403], ["Si", 0.5, 1.0, 0.3403], ["Si", 0.6667, 0.3333, 0.3403], ["Si", 0.8333, 0.6667, 0.3403], ["Si", 0.8333, 0.1667, 0.3403], ["C", 0.1667, 0.6667, 0.328], ["C", 0.3333, 0.0, 0.328], ["C", 0.1667, 0.1667, 0.328], ["C", 0.3333, 0.5, 0.328], ["C", 0.5, 0.8333, 0.328], ["C", 0.5, 0.3333, 0.328], ["C", 0.6667, 0.6667, 0.328], ["C", 0.8333, 0.0, 0.328], ["C", 0.6667, 0.1667, 0.328], ["C", 0.8333, 0.5, 0.328], ["C", 0.0, 0.8333, 0.328], ["C", 0.0, 0.3333, 0.328], ["H", 0.1667, 0.6667, 0.3069], ["H", 0.3333, 0.0, 0.3069], ["H", 0.1667, 0.1667, 0.3069], ["H", 0.3333, 0.5, 0.3069], ["H", 0.5, 0.8333, 0.3069], ["H", 0.5, 0.3333, 0.3069], ["H", 0.6667, 0.6667, 0.3069], ["H", 0.8333, 0.0, 0.3069], ["H", 0.6667, 0.1667, 0.3069], ["H", 0.8333, 0.5, 0.3069], ["H", 0.0, 0.8333, 0.3069], ["H", 0.0, 0.3333, 0.3069], ["Si", 0.0035, 0.5003, 0.9984], ["Si", 0.1696, 0.8366, 0.999], ["Si", 0.9969, 0.9935, 0.9983], ["Si", 0.1647, 0.3326, 0.9991], ["Si", 0.334, 0.6707, 0.0094], ["Si", 0.3322, 0.1691, 0.9973], ["Si", 0.5015, 0.51, 0.9982], ["Si", 0.6687, 0.839, 0.0009], ["Si", 0.5007, 0.0066, 0.0008], ["Si", 0.6733, 0.3356, 0.9996], ["Si", 0.828, 0.6646, 0.9987], ["Si", 0.8367, 0.1689, 0.9973], ["C", 0.1665, 0.6694, 0.013], ["C", 0.3338, 0.0047, 0.012], ["C", 0.1658, 0.1658, 0.0112], ["C", 0.3328, 0.5013, 0.0126], ["C", 0.5013, 0.8386, 0.0135], ["C", 0.5016, 0.3384, 0.01], ["C", 0.6652, 0.6705, 0.0125], ["C", 0.8355, 0.003, 0.012], ["C", 0.6695, 0.1682, 0.0125], ["C", 0.836, 0.5023, 0.0122], ["C", 0.9995, 0.8302, 0.0117], ["C", 0.0004, 0.3328, 0.012], ["Si", 0.1649, 0.6668, 0.0503], ["Si", 0.3331, 0.0019, 0.049], ["Si", 0.1659, 0.1658, 0.0485], ["Si", 0.3331, 0.4987, 0.0502], ["Si", 0.5013, 0.8353, 0.0507], ["Si", 0.5005, 0.3343, 0.0482], ["Si", 0.667, 0.6671, 0.0492], ["Si", 0.8347, 0.0013, 0.0489], ["Si", 0.6679, 0.1676, 0.0491], ["Si", 0.8338, 0.5002, 0.0489], ["Si", 0.9997, 0.8329, 0.0487], ["Si", 0.9989, 0.332, 0.0488], ["C", 0.1667, 0.5, 0.0617], ["C", 0.3333, 0.8333, 0.0617], ["C", 0.1667, 1.0, 0.0617], ["C", 0.3333, 0.3333, 0.0617], ["C", 0.5, 0.6667, 0.0617], ["C", 0.5, 0.1667, 0.0617], ["C", 0.6667, 0.5, 0.0617], ["C", 0.8333, 0.8333, 0.0617], ["C", 0.6667, 1.0, 0.0617], ["C", 0.8333, 0.3333, 0.0617], ["C", 0.0, 0.6667, 0.0617], ["C", 0.0, 0.1667, 0.0617], ["Si", 0.1667, 0.5, 0.0989], ["Si", 0.3333, 0.8333, 0.0989], ["Si", 0.1667, 1.0, 0.0989], ["Si", 0.3333, 0.3333, 0.0989], ["Si", 0.5, 0.6667, 0.0989], ["Si", 0.5, 0.1667, 0.0989], ["Si", 0.6667, 0.5, 0.0989], ["Si", 0.8333, 0.8333, 0.0989], ["Si", 0.6667, 1.0, 0.0989], ["Si", 0.8333, 0.3333, 0.0989], ["Si", 0.0, 0.6667, 0.0989], ["Si", 0.0, 0.1667, 0.0989], ["C", 0.1667, 0.6667, 0.1113], ["C", 0.3333, 0.0, 0.1113], ["C", 0.1667, 0.1667, 0.1113], ["C", 0.3333, 0.5, 0.1113], ["C", 0.5, 0.8333, 0.1113], ["C", 0.5, 0.3333, 0.1113], ["C", 0.6667, 0.6667, 0.1113], ["C", 0.8333, 0.0, 0.1113], ["C", 0.6667, 0.1667, 0.1113], ["C", 0.8333, 0.5, 0.1113], ["C", 0.0, 0.8333, 0.1113], ["C", 0.0, 0.3333, 0.1113], ["Si", 0.1667, 0.6667, 0.1483], ["Si", 0.3333, 0.0, 0.1483], ["Si", 0.1667, 0.1667, 0.1483], ["Si", 0.3333, 0.5, 0.1483], ["Si", 0.5, 0.8333, 0.1483], ["Si", 0.5, 0.3333, 0.1483], ["Si", 0.6667, 0.6667, 0.1483], ["Si", 0.8333, 0.0, 0.1483], ["Si", 0.6667, 0.1667, 0.1483], ["Si", 0.8333, 0.5, 0.1483], ["Si", 0.0, 0.8333, 0.1483], ["Si", 0.0, 0.3333, 0.1483], ["C", 1.0, 0.5, 0.1606], ["C", 0.1667, 0.8333, 0.1606], ["C", 0.0, 0.0, 0.1606], ["C", 0.1667, 0.3333, 0.1606], ["C", 0.3333, 0.6667, 0.1606], ["C", 0.3333, 0.1667, 0.1606], ["C", 0.5, 0.5, 0.1606], ["C", 0.6667, 0.8333, 0.1606], ["C", 0.5, 1.0, 0.1606], ["C", 0.6667, 0.3333, 0.1606], ["C", 0.8333, 0.6667, 0.1606], ["C", 0.8333, 0.1667, 0.1606], ["Si", 1.0, 0.5, 0.1978], ["Si", 0.1667, 0.8333, 0.1978], ["Si", 0.0, 0.0, 0.1978], ["Si", 0.1667, 0.3333, 0.1978], ["Si", 0.3333, 0.6667, 0.1978], ["Si", 0.3333, 0.1667, 0.1978], ["Si", 0.5, 0.5, 0.1978], ["Si", 0.6667, 0.8333, 0.1978], ["Si", 0.5, 1.0, 0.1978], ["Si", 0.6667, 0.3333, 0.1978], ["Si", 0.8333, 0.6667, 0.1978], ["Si", 0.8333, 0.1667, 0.1978], ["C", 0.1667, 0.6667, 0.2101], ["C", 0.3333, 0.0, 0.2101], ["C", 0.1667, 0.1667, 0.2101], ["C", 0.3333, 0.5, 0.2101], ["C", 0.5, 0.8333, 0.2101], ["C", 0.5, 0.3333, 0.2101], ["C", 0.6667, 0.6667, 0.2101], ["C", 0.8333, 0.0, 0.2101], ["C", 0.6667, 0.1667, 0.2101], ["C", 0.8333, 0.5, 0.2101], ["C", 0.0, 0.8333, 0.2101], ["C", 0.0, 0.3333, 0.2101], ["H", 0.1667, 0.6667, 0.2312], ["H", 0.3333, 0.0, 0.2312], ["H", 0.1667, 0.1667, 0.2312], ["H", 0.3333, 0.5, 0.2312], ["H", 0.5, 0.8333, 0.2312], ["H", 0.5, 0.3333, 0.2312], ["H", 0.6667, 0.6667, 0.2312], ["H", 0.8333, 0.0, 0.2312], ["H", 0.6667, 0.1667, 0.2312], ["H", 0.8333, 0.5, 0.2312], ["H", 0.0, 0.8333, 0.2312], ["H", 0.0, 0.3333, 0.2312], ["Al", 0.1958, 0.9621, 0.7561], ["O", 0.5641, 0.6011, 0.6682], ["Sr", 0.055, 0.0205, 0.8042], ["O", 0.1409, 0.8138, 0.5718], ["O", 0.8574, 0.4947, 0.8634], ["Al", 0.8154, 0.629, 0.7396], ["Sr", 0.0713, 0.5126, 0.8849], ["O", 0.1845, 0.8311, 0.9677], ["O", 0.822, 0.951, 0.7839], ["O", 0.2822, 0.2467, 0.8009], ["O", 0.6904, 0.3334, 0.9677], ["O", 0.1931, 0.8853, 0.7869], ["Sr", 0.044, 0.8478, 0.8832], ["O", 0.5012, 0.7668, 0.8084], ["O", 0.2081, 0.8942, 0.6893], ["Sr", 0.6671, 0.7227, 0.9347], ["Sr", 0.9871, 0.7669, 0.6573], ["O", 0.2097, 0.6348, 0.6957], ["O", 0.6862, 0.2444, 0.7992], ["Sr", 0.7032, 0.8241, 0.6928], ["O", 0.2026, 0.6632, 0.8468], ["O", 0.8655, 0.0507, 0.7265], ["Sr", 0.5296, 0.3626, 0.941], ["Sr", 0.0942, 0.0576, 0.7079], ["N", 0.8574, 0.4144, 0.9172], ["Sr", 0.5554, 0.6483, 0.6126], ["O", 0.7597, 0.6093, 0.6288], ["Sr", 0.2929, 0.904, 0.8295], ["O", 0.8469, 0.3031, 0.7047], ["N", 0.7198, 0.7342, 0.7394], ["O", 0.0102, 0.0346, 0.5716], ["Al", 0.3697, 0.227, 0.8788], ["Sr", 0.3328, 0.7814, 0.6577], ["Sr", 0.8555, 0.1244, 0.5902], ["O", 0.6504, 0.1157, 0.7452], ["Al", 0.6581, 0.0066, 0.9526], ["O", 0.1446, 0.7246, 0.6288], ["Sr", 0.6708, 0.6865, 0.7925], ["O", 0.1962, 0.7617, 0.9065], ["N", 0.6416, 0.3679, 0.6756], ["Al", 0.8537, 0.3485, 0.9504], ["N", 0.5275, 0.0256, 0.5729], ["Al", 0.7618, 0.4679, 0.8946], ["O", 0.9872, 0.9752, 0.967], ["O", 0.1823, 0.3453, 0.9676], ["Al", 0.8513, 0.9197, 0.7508], ["O", 0.6816, 0.4294, 0.734], ["O", 0.8178, 0.6157, 0.5688], ["Al", 0.6234, 0.4904, 0.6518], ["Al", 0.7535, 0.1224, 0.7181], ["Al", 0.379, 0.3011, 0.8297], ["N", 0.9539, 0.2164, 0.6379], ["Sr", 0.0962, 0.3881, 0.6815], ["O", 0.3399, 0.1131, 0.7429], ["Sr", 0.655, 0.2916, 0.8436], ["O", 0.6294, 0.0112, 0.6927], ["O", 0.5075, 0.0034, 0.9688], ["N", 0.0172, 0.5003, 0.9659], ["O", 0.5908, 0.9371, 0.9216], ["N", 0.8276, 0.1681, 0.963], ["Al", 0.0052, 0.081, 0.6454], ["O", 0.3176, 0.3424, 0.8591], ["Sr", 0.4276, 0.9795, 0.7195], ["Sr", 0.2856, 0.5791, 0.949], ["Sr", 0.2822, 0.5564, 0.814], ["O", 0.4876, 0.844, 0.6198], ["Sr", 0.1029, 0.5792, 0.5917], ["O", 0.8004, 0.6553, 0.9675], ["Sr", 0.5484, 0.5578, 0.8719], ["O", 0.1805, 0.7977, 0.7408], ["O", 0.35, 0.1732, 0.5723], ["O", 0.0399, 0.9718, 0.7529], ["Sr", 0.3101, 0.9733, 0.6019], ["O", 0.5554, 0.4491, 0.8227], ["N", 0.9198, 0.6252, 0.7082], ["O", 0.3312, 0.1671, 0.965], ["O", 0.1104, 0.567, 0.7856], ["O", 0.4218, 0.6056, 0.9075], ["N", 0.8914, 0.6298, 0.7729], ["Sr", 0.6324, 0.0013, 0.7875], ["Sr", 0.9347, 0.8193, 0.5959], ["Sr", 0.9849, 0.6723, 0.9401], ["O", 0.9247, 0.958, 0.6713], ["Sr", 0.3455, 0.1863, 0.6608], ["O", 0.129, 0.3564, 0.5697], ["Al", 0.1181, 0.722, 0.708], ["O", 0.2499, 0.2898, 0.6906], ["N", 0.8342, 0.337, 0.5596], ["Sr", 0.341, 0.9853, 0.9353], ["Sr", 0.965, 0.6171, 0.8241], ["O", 0.0508, 0.8609, 0.8381], ["N", 0.5578, 0.3505, 0.8898], ["Sr", 0.4892, 0.4572, 0.7082], ["O", 0.7915, 0.653, 0.9007], ["Al", 0.5149, 0.8608, 0.5852], ["Sr", 0.862, 0.3753, 0.7649], ["Sr", 0.4225, 0.8012, 0.8886], ["Sr", 0.514, 0.2868, 0.7735], ["N", 0.674, 0.8427, 0.5761], ["Al", 0.7749, 0.4309, 0.7029], ["O", 0.2397, 0.1027, 0.9012], ["Sr", 0.7274, 0.1887, 0.6584], ["O", 0.3893, 0.1524, 0.8467], ["O", 0.4778, 0.3754, 0.6288], ["N", 0.1355, 0.0422, 0.63], ["O", 0.4892, 0.4918, 0.5729], ["Al", 0.0871, 0.702, 0.7712], ["O", 0.4907, 0.5303, 0.9666], ["Sr", 0.0995, 0.1557, 0.9389], ["Sr", 0.2407, 0.2686, 0.5993], ["Sr", 0.6307, 0.3926, 0.5908], ["O", 0.3508, 0.6935, 0.5725], ["O", 0.6537, 0.8555, 0.9694]]}, "structure_after_r2scan": {"lattice_angstrom": [[9.228, 5.328, 0.0], [-9.228, 5.328, 0.0], [0.0, 0.0, 50.928]], "sites_fractional": [["Si", 0.9772, 0.4767, 0.5346], ["Si", 0.1593, 0.8272, 0.5398], ["Si", 0.005, 0.0102, 0.5397], ["Si", 0.1632, 0.3387, 0.5388], ["Si", 0.34, 0.6714, 0.5399], ["Si", 0.339, 0.1643, 0.5401], ["Si", 0.4991, 0.4982, 0.5405], ["Si", 0.6715, 0.8343, 0.5419], ["Si", 0.5058, 0.0042, 0.5402], ["Si", 0.6892, 0.3332, 0.5339], ["Si", 0.8263, 0.6559, 0.538], ["Si", 0.8322, 0.1876, 0.5342], ["C", 0.1608, 0.6579, 0.5286], ["C", 0.3311, 0.9946, 0.5274], ["C", 0.1737, 0.173, 0.5273], ["C", 0.3348, 0.502, 0.5273], ["C", 0.5039, 0.8355, 0.527], ["C", 0.5089, 0.3334, 0.5281], ["C", 0.6649, 0.6661, 0.527], ["C", 0.8347, 0.0084, 0.5283], ["C", 0.6596, 0.1601, 0.5223], ["C", 0.8347, 0.505, 0.5216], ["C", 0.9955, 0.8338, 0.5276], ["C", 0.0053, 0.3328, 0.522], ["Si", 0.1653, 0.6643, 0.4895], ["Si", 0.3327, 0.9986, 0.4897], ["Si", 0.1682, 0.1678, 0.4896], ["Si", 0.334, 0.5008, 0.4895], ["Si", 0.501, 0.8336, 0.4897], ["Si", 0.5023, 0.3335, 0.4894], ["Si", 0.6656, 0.6668, 0.4896], ["Si", 0.833, 0.0017, 0.4896], ["Si", 0.6642, 0.1643, 0.4868], ["Si", 0.8335, 0.5014, 0.4864], ["Si", 0.9991, 0.8339, 0.4896], ["Si", 0.0017, 0.3331, 0.4866], ["C", 0.1667, 0.5, 0.4764], ["C", 0.3333, 0.8333, 0.4764], ["C", 0.1667, 1.0, 0.4764], ["C", 0.3333, 0.3333, 0.4764], ["C", 0.5, 0.6667, 0.4764], ["C", 0.5, 0.1667, 0.4764], ["C", 0.6667, 0.5, 0.4764], ["C", 0.8333, 0.8333, 0.4764], ["C", 0.6667, 1.0, 0.4764], ["C", 0.8333, 0.3333, 0.4764], ["C", 0.0, 0.6667, 0.4764], ["C", 0.0, 0.1667, 0.4764], ["Si", 0.1667, 0.5, 0.4392], ["Si", 0.3333, 0.8333, 0.4392], ["Si", 0.1667, 1.0, 0.4392], ["Si", 0.3333, 0.3333, 0.4392], ["Si", 0.5, 0.6667, 0.4392], ["Si", 0.5, 0.1667, 0.4392], ["Si", 0.6667, 0.5, 0.4392], ["Si", 0.8333, 0.8333, 0.4392], ["Si", 0.6667, 1.0, 0.4392], ["Si", 0.8333, 0.3333, 0.4392], ["Si", 0.0, 0.6667, 0.4392], ["Si", 0.0, 0.1667, 0.4392], ["C", 0.1667, 0.6667, 0.4268], ["C", 0.3333, 0.0, 0.4268], ["C", 0.1667, 0.1667, 0.4268], ["C", 0.3333, 0.5, 0.4268], ["C", 0.5, 0.8333, 0.4268], ["C", 0.5, 0.3333, 0.4268], ["C", 0.6667, 0.6667, 0.4268], ["C", 0.8333, 0.0, 0.4268], ["C", 0.6667, 0.1667, 0.4268], ["C", 0.8333, 0.5, 0.4268], ["C", 0.0, 0.8333, 0.4268], ["C", 0.0, 0.3333, 0.4268], ["Si", 0.1667, 0.6667, 0.3898], ["Si", 0.3333, 0.0, 0.3898], ["Si", 0.1667, 0.1667, 0.3898], ["Si", 0.3333, 0.5, 0.3898], ["Si", 0.5, 0.8333, 0.3898], ["Si", 0.5, 0.3333, 0.3898], ["Si", 0.6667, 0.6667, 0.3898], ["Si", 0.8333, 0.0, 0.3898], ["Si", 0.6667, 0.1667, 0.3898], ["Si", 0.8333, 0.5, 0.3898], ["Si", 0.0, 0.8333, 0.3898], ["Si", 0.0, 0.3333, 0.3898], ["C", 1.0, 0.5, 0.3775], ["C", 0.1667, 0.8333, 0.3775], ["C", 0.0, 0.0, 0.3775], ["C", 0.1667, 0.3333, 0.3775], ["C", 0.3333, 0.6667, 0.3775], ["C", 0.3333, 0.1667, 0.3775], ["C", 0.5, 0.5, 0.3775], ["C", 0.6667, 0.8333, 0.3775], ["C", 0.5, 1.0, 0.3775], ["C", 0.6667, 0.3333, 0.3775], ["C", 0.8333, 0.6667, 0.3775], ["C", 0.8333, 0.1667, 0.3775], ["Si", 1.0, 0.5, 0.3403], ["Si", 0.1667, 0.8333, 0.3403], ["Si", 0.0, 0.0, 0.3403], ["Si", 0.1667, 0.3333, 0.3403], ["Si", 0.3333, 0.6667, 0.3403], ["Si", 0.3333, 0.1667, 0.3403], ["Si", 0.5, 0.5, 0.3403], ["Si", 0.6667, 0.8333, 0.3403], ["Si", 0.5, 1.0, 0.3403], ["Si", 0.6667, 0.3333, 0.3403], ["Si", 0.8333, 0.6667, 0.3403], ["Si", 0.8333, 0.1667, 0.3403], ["C", 0.1667, 0.6667, 0.328], ["C", 0.3333, 0.0, 0.328], ["C", 0.1667, 0.1667, 0.328], ["C", 0.3333, 0.5, 0.328], ["C", 0.5, 0.8333, 0.328], ["C", 0.5, 0.3333, 0.328], ["C", 0.6667, 0.6667, 0.328], ["C", 0.8333, 0.0, 0.328], ["C", 0.6667, 0.1667, 0.328], ["C", 0.8333, 0.5, 0.328], ["C", 0.0, 0.8333, 0.328], ["C", 0.0, 0.3333, 0.328], ["H", 0.1667, 0.6667, 0.3069], ["H", 0.3333, 0.0, 0.3069], ["H", 0.1667, 0.1667, 0.3069], ["H", 0.3333, 0.5, 0.3069], ["H", 0.5, 0.8333, 0.3069], ["H", 0.5, 0.3333, 0.3069], ["H", 0.6667, 0.6667, 0.3069], ["H", 0.8333, 0.0, 0.3069], ["H", 0.6667, 0.1667, 0.3069], ["H", 0.8333, 0.5, 0.3069], ["H", 0.0, 0.8333, 0.3069], ["H", 0.0, 0.3333, 0.3069], ["Si", 0.0014, 0.4981, 0.9984], ["Si", 0.1683, 0.834, 0.9994], ["Si", 0.9965, 0.9925, 0.9982], ["Si", 0.1636, 0.3316, 0.9995], ["Si", 0.3331, 0.6695, 0.01], ["Si", 0.3309, 0.1682, 0.9978], ["Si", 0.5006, 0.5091, 0.9986], ["Si", 0.6676, 0.8374, 0.001], ["Si", 0.4988, 0.0045, 0.0005], ["Si", 0.6713, 0.3344, 0.9999], ["Si", 0.8263, 0.6637, 0.9989], ["Si", 0.8347, 0.167, 0.9974], ["C", 0.1651, 0.667, 0.013], ["C", 0.3326, 0.003, 0.0118], ["C", 0.1645, 0.1647, 0.0112], ["C", 0.3318, 0.5002, 0.0127], ["C", 0.5004, 0.8375, 0.0133], ["C", 0.5006, 0.3375, 0.01], ["C", 0.6645, 0.6698, 0.0125], ["C", 0.8349, 0.0017, 0.0118], ["C", 0.6676, 0.1665, 0.0123], ["C", 0.8347, 0.5014, 0.0121], ["C", 0.9986, 0.8292, 0.0115], ["C", 0.9989, 0.3315, 0.012], ["Si", 0.1646, 0.6662, 0.0504], ["Si", 0.3331, 0.0016, 0.049], ["Si", 0.1653, 0.1653, 0.0485], ["Si", 0.3329, 0.4987, 0.0504], ["Si", 0.501, 0.8351, 0.0508], ["Si", 0.5005, 0.3343, 0.0483], ["Si", 0.667, 0.667, 0.0493], ["Si", 0.8347, 0.001, 0.0488], ["Si", 0.6674, 0.1671, 0.0491], ["Si", 0.8336, 0.5, 0.0489], ["Si", 0.9996, 0.8327, 0.0487], ["Si", 0.9983, 0.3315, 0.0488], ["C", 0.1667, 0.5, 0.0617], ["C", 0.3333, 0.8333, 0.0617], ["C", 0.1667, 1.0, 0.0617], ["C", 0.3333, 0.3333, 0.0617], ["C", 0.5, 0.6667, 0.0617], ["C", 0.5, 0.1667, 0.0617], ["C", 0.6667, 0.5, 0.0617], ["C", 0.8333, 0.8333, 0.0617], ["C", 0.6667, 1.0, 0.0617], ["C", 0.8333, 0.3333, 0.0617], ["C", 0.0, 0.6667, 0.0617], ["C", 0.0, 0.1667, 0.0617], ["Si", 0.1667, 0.5, 0.0989], ["Si", 0.3333, 0.8333, 0.0989], ["Si", 0.1667, 1.0, 0.0989], ["Si", 0.3333, 0.3333, 0.0989], ["Si", 0.5, 0.6667, 0.0989], ["Si", 0.5, 0.1667, 0.0989], ["Si", 0.6667, 0.5, 0.0989], ["Si", 0.8333, 0.8333, 0.0989], ["Si", 0.6667, 1.0, 0.0989], ["Si", 0.8333, 0.3333, 0.0989], ["Si", 0.0, 0.6667, 0.0989], ["Si", 0.0, 0.1667, 0.0989], ["C", 0.1667, 0.6667, 0.1113], ["C", 0.3333, 0.0, 0.1113], ["C", 0.1667, 0.1667, 0.1113], ["C", 0.3333, 0.5, 0.1113], ["C", 0.5, 0.8333, 0.1113], ["C", 0.5, 0.3333, 0.1113], ["C", 0.6667, 0.6667, 0.1113], ["C", 0.8333, 0.0, 0.1113], ["C", 0.6667, 0.1667, 0.1113], ["C", 0.8333, 0.5, 0.1113], ["C", 0.0, 0.8333, 0.1113], ["C", 0.0, 0.3333, 0.1113], ["Si", 0.1667, 0.6667, 0.1483], ["Si", 0.3333, 0.0, 0.1483], ["Si", 0.1667, 0.1667, 0.1483], ["Si", 0.3333, 0.5, 0.1483], ["Si", 0.5, 0.8333, 0.1483], ["Si", 0.5, 0.3333, 0.1483], ["Si", 0.6667, 0.6667, 0.1483], ["Si", 0.8333, 0.0, 0.1483], ["Si", 0.6667, 0.1667, 0.1483], ["Si", 0.8333, 0.5, 0.1483], ["Si", 0.0, 0.8333, 0.1483], ["Si", 0.0, 0.3333, 0.1483], ["C", 1.0, 0.5, 0.1606], ["C", 0.1667, 0.8333, 0.1606], ["C", 0.0, 0.0, 0.1606], ["C", 0.1667, 0.3333, 0.1606], ["C", 0.3333, 0.6667, 0.1606], ["C", 0.3333, 0.1667, 0.1606], ["C", 0.5, 0.5, 0.1606], ["C", 0.6667, 0.8333, 0.1606], ["C", 0.5, 1.0, 0.1606], ["C", 0.6667, 0.3333, 0.1606], ["C", 0.8333, 0.6667, 0.1606], ["C", 0.8333, 0.1667, 0.1606], ["Si", 1.0, 0.5, 0.1978], ["Si", 0.1667, 0.8333, 0.1978], ["Si", 0.0, 0.0, 0.1978], ["Si", 0.1667, 0.3333, 0.1978], ["Si", 0.3333, 0.6667, 0.1978], ["Si", 0.3333, 0.1667, 0.1978], ["Si", 0.5, 0.5, 0.1978], ["Si", 0.6667, 0.8333, 0.1978], ["Si", 0.5, 1.0, 0.1978], ["Si", 0.6667, 0.3333, 0.1978], ["Si", 0.8333, 0.6667, 0.1978], ["Si", 0.8333, 0.1667, 0.1978], ["C", 0.1667, 0.6667, 0.2101], ["C", 0.3333, 0.0, 0.2101], ["C", 0.1667, 0.1667, 0.2101], ["C", 0.3333, 0.5, 0.2101], ["C", 0.5, 0.8333, 0.2101], ["C", 0.5, 0.3333, 0.2101], ["C", 0.6667, 0.6667, 0.2101], ["C", 0.8333, 0.0, 0.2101], ["C", 0.6667, 0.1667, 0.2101], ["C", 0.8333, 0.5, 0.2101], ["C", 0.0, 0.8333, 0.2101], ["C", 0.0, 0.3333, 0.2101], ["H", 0.1667, 0.6667, 0.2312], ["H", 0.3333, 0.0, 0.2312], ["H", 0.1667, 0.1667, 0.2312], ["H", 0.3333, 0.5, 0.2312], ["H", 0.5, 0.8333, 0.2312], ["H", 0.5, 0.3333, 0.2312], ["H", 0.6667, 0.6667, 0.2312], ["H", 0.8333, 0.0, 0.2312], ["H", 0.6667, 0.1667, 0.2312], ["H", 0.8333, 0.5, 0.2312], ["H", 0.0, 0.8333, 0.2312], ["H", 0.0, 0.3333, 0.2312], ["Al", 0.1631, 0.8775, 0.7571], ["O", 0.547, 0.5554, 0.6681], ["Sr", 0.0238, 0.9683, 0.8016], ["O", 0.1393, 0.8062, 0.5718], ["O", 0.8422, 0.4689, 0.8631], ["Al", 0.7928, 0.5566, 0.7386], ["Sr", 0.0633, 0.5105, 0.8875], ["O", 0.182, 0.8236, 0.968], ["O", 0.7909, 0.8813, 0.7817], ["O", 0.2657, 0.1651, 0.8011], ["O", 0.6876, 0.3315, 0.9679], ["O", 0.1524, 0.7987, 0.7883], ["Sr", 0.0336, 0.8506, 0.8838], ["O", 0.4966, 0.6937, 0.8128], ["O", 0.1882, 0.8314, 0.6914], ["Sr", 0.6643, 0.7185, 0.9353], ["Sr", 0.9895, 0.7263, 0.6558], ["O", 0.1956, 0.577, 0.6953], ["O", 0.6431, 0.1572, 0.8016], ["Sr", 0.703, 0.7759, 0.6906], ["O", 0.195, 0.6492, 0.8474], ["O", 0.8459, 0.9855, 0.7252], ["Sr", 0.5264, 0.3616, 0.9418], ["Sr", 0.0932, 0.0046, 0.7089], ["N", 0.8458, 0.41, 0.9176], ["Sr", 0.5629, 0.6326, 0.61], ["O", 0.7558, 0.5856, 0.6295], ["Sr", 0.2715, 0.8884, 0.8295], ["O", 0.8176, 0.2349, 0.7043], ["N", 0.6976, 0.6646, 0.7374], ["O", 0.012, 0.0301, 0.5717], ["Al", 0.3585, 0.2177, 0.8794], ["Sr", 0.3342, 0.7323, 0.6582], ["Sr", 0.8537, 0.1136, 0.5897], ["O", 0.6301, 0.0437, 0.7458], ["Al", 0.6562, 0.0029, 0.9524], ["O", 0.1566, 0.6968, 0.6287], ["Sr", 0.6484, 0.612, 0.7909], ["O", 0.1856, 0.764, 0.9057], ["N", 0.6285, 0.3198, 0.6725], ["Al", 0.8478, 0.3449, 0.9508], ["N", 0.5375, 0.0254, 0.5733], ["Al", 0.7489, 0.4577, 0.894], ["O", 0.9891, 0.9746, 0.9666], ["O", 0.1826, 0.347, 0.9679], ["Al", 0.8258, 0.851, 0.749], ["O", 0.6542, 0.3607, 0.7323], ["O", 0.81, 0.6068, 0.5687], ["Al", 0.6159, 0.4553, 0.6506], ["Al", 0.7299, 0.0555, 0.7177], ["Al", 0.3647, 0.2535, 0.8287], ["N", 0.939, 0.1671, 0.6392], ["Sr", 0.0693, 0.326, 0.6834], ["O", 0.3129, 0.0278, 0.7453], ["Sr", 0.6416, 0.259, 0.8443], ["O", 0.6046, 0.9434, 0.6923], ["O", 0.5042, 0.9989, 0.9682], ["N", 0.0128, 0.4971, 0.9656], ["O", 0.5961, 0.9322, 0.921], ["N", 0.826, 0.1657, 0.9628], ["Al", 0.002, 0.0404, 0.6457], ["O", 0.3094, 0.3247, 0.8551], ["Sr", 0.4025, 0.8994, 0.7209], ["Sr", 0.286, 0.5813, 0.951], ["Sr", 0.261, 0.5113, 0.8197], ["O", 0.5073, 0.8529, 0.6213], ["Sr", 0.1054, 0.5672, 0.5896], ["O", 0.7973, 0.6533, 0.9676], ["Sr", 0.5332, 0.5484, 0.8714], ["O", 0.153, 0.7159, 0.742], ["O", 0.3523, 0.1633, 0.572], ["O", 0.013, 0.8977, 0.7526], ["Sr", 0.3108, 0.9562, 0.602], ["O", 0.5395, 0.3842, 0.8179], ["N", 0.8983, 0.5565, 0.7076], ["O", 0.3301, 0.1675, 0.9655], ["O", 0.0798, 0.4864, 0.7877], ["O", 0.404, 0.5958, 0.9067], ["N", 0.8614, 0.5505, 0.7722], ["Sr", 0.597, 0.9199, 0.7886], ["Sr", 0.9358, 0.8126, 0.5947], ["Sr", 0.9799, 0.6691, 0.9408], ["O", 0.9299, 0.9151, 0.6714], ["Sr", 0.3448, 0.1638, 0.66], ["O", 0.1291, 0.3501, 0.5701], ["Al", 0.0957, 0.6546, 0.7079], ["O", 0.2394, 0.2431, 0.6929], ["N", 0.8352, 0.3346, 0.5588], ["Sr", 0.328, 0.9873, 0.9367], ["Sr", 0.9603, 0.5939, 0.8252], ["O", 0.0302, 0.8362, 0.8384], ["N", 0.5451, 0.343, 0.89], ["Sr", 0.48, 0.4231, 0.7086], ["O", 0.7811, 0.6452, 0.899], ["Al", 0.5232, 0.8594, 0.5859], ["Sr", 0.826, 0.2947, 0.7672], ["Sr", 0.4136, 0.7999, 0.8897], ["Sr", 0.4865, 0.2128, 0.7734], ["N", 0.6769, 0.8363, 0.576], ["Al", 0.7506, 0.3649, 0.7012], ["O", 0.2216, 0.1022, 0.9015], ["Sr", 0.6974, 0.1136, 0.6556], ["O", 0.3767, 0.1222, 0.8507], ["O", 0.4708, 0.3479, 0.6272], ["N", 0.1372, 0.0134, 0.6293], ["O", 0.4854, 0.4806, 0.5724], ["Al", 0.0562, 0.6172, 0.7716], ["O", 0.4891, 0.5308, 0.9669], ["Sr", 0.0841, 0.1602, 0.9392], ["Sr", 0.2317, 0.2446, 0.5986], ["Sr", 0.6189, 0.3651, 0.589], ["O", 0.3566, 0.6952, 0.5728], ["O", 0.6514, 0.8529, 0.9694]]}, "definitions": "The barrier for holes is the channel's valence edge less the insulator's, and that for electrons is the insulator's conduction edge less the channel's. By our own rule, the glass's valence edge passes over one filled level for every 20 anions, which in oxides usually puts it 0.2 to 0.7 eV under the highest, and with nitrogen can put it further. Its conduction edge passes over up to as many empty levels that are spread over fewer than ten atoms.", "run_times": ["r²SCAN and HSE06 on the channel's crystal (8 atoms): 8 s on 16 vCPUs (Intel Xeon).", "melt, quench and vibrations of the glass with PET-MAD, 6 runs (110 atoms): 1,817 to 2,753 s each on 4 vCPUs (AMD EPYC).", "r²SCAN relaxation of the glass in the DFT code, 6 runs (110 atoms): 222 to 830 s each on 16 vCPUs (AMD EPYC, Intel Xeon).", "levels of the glass in the DFT code, once with HSE06 and twice with dielectric-dependent PBE0, 6 runs (110 atoms): 253 to 592 s each on 16 vCPUs (AMD EPYC, Intel Xeon).", "melt and quench of the insulator on the channel with PET-MAD, 10 runs (281 atoms): 626 to 1,170 s each on 16 vCPUs (AMD EPYC, Intel Xeon).", "r²SCAN relaxation of the stack in the DFT code, 10 runs (377 atoms): 323 to 743 s each on 16 vCPUs (AMD EPYC, Intel Xeon)."]}